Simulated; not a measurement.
{"formula": "Na2BeB2O5", "space_group": "C2/c", "property": "point defect", "of": {"defect": "V on Na's site"}, "method": {"name": "HSE06 supercell at one k-point, with the atoms held where r²SCAN left them after a search in PBEsol, and corrected for its size", "program": "VASP 6.6.1, with our DFT code for the band gap and the permittivities, and pydefect 0.10.1 for the correction", "known_error": "Twelve levels of V to Ni in five semiconductors, none an oxide or halide, lay 0.2 eV too near the valence band on average and up to 0.75."}, "notes": ["Charges from +4 to −2 were calculated, in a supercell of 80 atoms whose images lie 9.7 Å apart. There, at one mean-value k-point, away from Γ, VASP relaxed 42 defect structures with PBEsol, and then, with r²SCAN, the best at each charge that the defect held. A relaxation stops, often at its first step in the second functional, once it is predicted to gain under 4 meV more in the first or 8 meV in the second, and that gain is counted. One that runs out of steps may have up to 50 meV left. The size correction (after Kumagai and Oba) uses a static permittivity of 4.6 to 6.1 by axis.", "Only the nearest neighbours are listed, so longer bonds may be left out.", "The remaining notes are on the crystal's structure and ground state.", "The gap in r²SCAN is typically 20 to 30% too narrow, by our tests."], "caution": "Some of these results are doubtful; see the notes after them.", "structure": {"cell": {"a": 5.782, "b": 8.143, "c": 8.868, "beta": 100.28}, "sites": [["Na", "8f", 0.0148, 0.1948, 0.0749], ["Be", "4e", 0, 0.7904, 0.25], ["B", "8f", 0.1652, 0.4928, 0.6768], ["O", "4e", 0, 0.4267, 0.25], ["O", "8f", 0.1559, 0.3277, 0.6588], ["O", "8f", 0.1697, 0.0888, 0.8722]], "relaxed_in": "r²SCAN", "starting_structure": "a measured one from the Crystallography Open Database"}, "values": {"host_band_gap_eV": 6.76, "stable_charges": [2, 1, 0, -2], "transition_levels": [{"charges": "+2/+1", "above_valence_band_eV": 2.33, "below_conduction_band_eV": 4.43}, {"charges": "+1/0", "above_valence_band_eV": 6.06, "below_conduction_band_eV": 0.7}, {"charges": "0/-2", "above_valence_band_eV": 6.09, "below_conduction_band_eV": 0.67}]}, "ground_state": {"method": "r²SCAN", "program": "our DFT code", "energy_above_hull_meV_per_atom": 0, "magnetic_order": "none"}, "notes_on_the_results": {"notes": ["VASP then ran HSE06 on six of the defect's structures and on the perfect cell, with the atoms held. Those are the states that were stable in r²SCAN or might become so, with any other spin that lay lowest in PBEsol but that neither of the two could hold, and the hybrid hasn't tested any other charge. The valence-band top is the perfect cell's highest level, moved by r²SCAN's step from its k-point to the true top, and the gap of 6.8 eV is HSE06's by our DFT code.", "As the Fermi level rises through the gap, the defect's charge goes from +2 to +1, then 0, then −2. (+2/+1) lies 2.33 eV above the valence-band top and 4.43 eV below the conduction-band bottom. (+1/0) lies 6.06 eV above the valence-band top and 0.70 eV below the conduction-band bottom. (0/−2) lies 6.09 eV above the valence-band top and 0.67 eV below the conduction-band bottom. It takes more than one electron at once (negative U), and there the charge −1 lies 0.37 eV higher.", "Counting from the valence-band top, the study from r²SCAN's energies, in the same gap, has (+3/+2) at 0.42 eV; (+2/+1) at 2.50 eV; (+1/0) at 5.89 eV; (0/−2) at 6.07 eV.", "At a charge of +2, with two unpaired electrons and 97% of the atoms' spin on one V, it has 7 O at 2.12 to 2.35 Å and 2 B at 2.61 to 2.65 Å, where Na had 7 O at 2.31 to 2.76 Å and 2 B at 2.80 Å. At a charge of +1, with three unpaired electrons and 99% of the atoms' spin on one V, it has 6 O at 2.15 to 2.30 Å and 2 B at 2.54 to 2.99 Å, where Na had 7 O at 2.31 to 2.76 Å and 2 B at 2.80 Å (of which 1 O is now 2.98 Å away), and lies 0.3 Å off the site. At a charge of 0, with two unpaired electrons and 88% of the atoms' spin on one V, it has 6 O at 2.19 to 2.43 Å and 2 B at 2.34 to 2.56 Å, where Na had 7 O at 2.31 to 2.76 Å and 2 B at 2.80 Å (of which 1 B is now 3.08 Å away and 1 O is now 3.07 Å away), and lies 0.4 Å off the site. At a charge of −2, with four unpaired electrons and 96% of the atoms' spin on one V, it has 4 O at 2.13 to 2.23 Å and 1 B at 2.48 Å, where Na had 7 O at 2.31 to 2.76 Å and 2 B at 2.80 Å (of which 1 B is now 3.55 Å away and 3 O are now 3.29 to 3.54 Å away), and lies 0.8 Å off the site, and 2 B atoms have moved 0.7 to 0.8 Å off their sites.", "At a charge of +4 at least one starting structure didn't settle, or rearranged the whole cell, and is left out. Where V has a partly filled d or f shell, its levels are less sure, since its structures and spins come from semilocal functionals, and a hybrid too can misplace such a shell.", "In r²SCAN another spin lay about as low at a charge of 0. The hybrid may not have been run with that spin, so such a charge may be more stable than it seems here.", "HSE06 often makes so wide a gap too narrow, by a few tenths of an eV or, in the widest, by over 2 eV, so levels may lie further from one edge or both than is given, and one just inside the true gap may be missed."]}, "run_times": {"this_property": ["Our DFT code, r²SCAN single point (20 atoms, 42 k-points): 16 s on 4 vCPUs (Intel Xeon).", "Our DFT code, HSE06 single point with band energies (20 atoms, 30 k-points, bands at 2 k-points): 78 s on 16 vCPUs (Intel Xeon).", "Our DFT code, r²SCAN single point with band energies (20 atoms, 108 k-points, bands at 4 k-points): 22 s on 4 vCPUs (Intel Xeon).", "Our DFT code, r²SCAN DFPT Γ-point phonons, permittivity and Born charges with their ground state (20 atoms, 42 k-points, further k-points of its own for the field's response): 41 s on 16 vCPUs (Intel Xeon).", "pydefect, finite-size charge corrections, 44 runs: 1 to 4 s each on 4 vCPUs, summing to 1.8 min.", "Its runs, timed or not, include those on the perfect crystal, and the semilocal search for the defect's structures."]}}